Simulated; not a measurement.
{"material": "Pt(001) on Ta₂O₅(111) (B-type pentoxide structure)", "family": "metal films on oxides and halides", "design": {"metal": "Pt(001)", "substrate": "Ta2O5(111)"}, "interface": "Pt(001) on Ta₂O₅(111) (B-type pentoxide structure)", "metal_structure": "fcc", "model": "A clean film on a clean face, at 0 K. It is strained to a common cell with at least six of its atoms to a layer, and never to a smaller one or a multiple of that, even where the two lattices match, so it usually meets the face at many different sites. The work of adhesion is the work to part them, or twice the metal's surface energy if that is less. The contact angle follows from it by the Young–Dupré equation.", "method": "r²SCAN+rVV10 with PAW at 450 eV, in the DFT code. The learned potential PET-MAD searched for the face's reconstruction and the film's placing, and DFT relaxed the lowest that it found, with the ceramic's lower half held and the film's outer layers rigid. There is no dipole correction. Each material's crystal and surface energy, and an insulator's band edges, were calculated once beforehand, and aren't among this design's timed runs.", "check_against_measurements": {"summary": "The work of adhesion was compared with published wetting, mostly read at second hand (Harding 1970, Ogino 1973, Li 1992, Gladkikh 2015, and others). Nearly all is of liquid drops, whose works were divided by 0.78, the median ratio of the liquids' measured tensions to the calculated surface energies. On 46 pairs, changes were 0.73 J/m² off, against 0.84 for predicting none, but changes of substrate alone were no better than predicting none, and Fe, Co and Ni on silica came out about 1 J/m² too low. So the least change is supported only for a change of metal. A single contact angle, fitted to all pairs, does better, at 0.60. Pairs that reacted in the laboratory were left out, though some are allowed here, such as Ti on MgO. The angle was not scored, and the height and the barrier are unchecked. Three pairs that were found later, on Y₂O₃ and BaTiO₃, were missed by 0.4 to 0.6 J/m², and leave those figures nearly as they are. Only 16 of the listed crystals were compared, so the rest are unchecked, as are films of Sb, Bi and compounds.", "properties": {"work of adhesion": {"bar": "missed, with an error in a change of 0.73 J/m² where at most 0.45 was allowed, and 73% of signs right where 80% were needed", "least_change_taken_as_resolved": "0.8 J/m²"}}, "failed": {"a work of adhesion's change between two substrates": "an error in a change of 0.68 J/m², against a bar of 0.45 and 0.60 for predicting no change"}}, "warnings": ["There is no Hubbard U, and no spin unless the metal is a magnet, so electrons that pass to the oxide's cations are poorly described."], "work_of_adhesion_J_per_m2": 1.1, "work_to_part_J_per_m2": 1.1, "work_to_part_before_sides_relax_J_per_m2": 1.94, "work_to_part_by_PET_MAD_J_per_m2": 0.54, "given_back_as_sides_relax_J_per_m2": {"film": 0.12, "ceramic": 0.72}, "contact_angle_degrees": 124, "metal_surface_energy_J_per_m2": 2.5, "ceramic_surface_energy_mean_of_both_faces_J_per_m2": 1.17, "first_layer_above_highest_ceramic_atom_angstrom": 1.81, "first_layer_to_nearest_ceramic_atom": {"Pt–O": {"least_angstrom": 2.01, "mean_angstrom": 2.58, "film_atoms": 13, "film_atoms_near_the_least": 6, "near_means_within_angstrom": 0.35}, "Pt–Ta": {"least_angstrom": 2.61, "mean_angstrom": 3.27, "film_atoms": 13, "film_atoms_near_the_least": 3, "near_means_within_angstrom": 0.35}}, "in_the_top_angstrom_of_a_cell_of_the_bare_face": "5 O and 2 Ta", "area_angstrom2": 100.1, "film_principal_strains": [0.0481, -0.0463], "angle_as_laid_between_film_shortest_in_plane_bond_and_face_shortest_repeat_degrees": 12.3, "k_mesh": [3, 3, 1], "electron_barrier_with_HSE06_edges_eV": 1.73, "ceramic_HSE06_gap_on_its_mesh_eV": 4.79, "barrier_range_over_the_middle_atoms_eV": 0.48, "barrier_definition": "The bulk's HSE06 conduction edge, lined up on the electrostatic potential at the slab's middle atoms, less the slab's r²SCAN+rVV10 Fermi level. The range is the span of those atoms' line-ups. That span is between single sites of a thin, relaxed slab, and isn't the mean's error. In 173 test designs the innermost atoms alone moved the mean by at most about 0.25 eV.", "bulk_HSE06_and_r2SCAN_edges_seconds_on_16_CPUs": 100, "crystals": ["Ta₂O₅ is indexed in C2/c, with a = 12.782 Å, b = 4.846 Å, c = 5.512 Å, β = 104.2°, as DFT relaxed it. It started from the Crystallography Open Database's entry 1528678, of Nb2O5, which PET-MAD relaxed first."], "structure_relaxed_by_PET_MAD": {"cell_angstrom": [[6.382, 7.325, 0.0], [-7.287, 7.325, 0.0], [0.0, 0.0, 28.162]], "elements": ["O", "O", "O", "O", "O", "O", "Ta", "Ta", "O", "O", "Ta", "Ta", "O", "O", "O", "O", "Ta", "Ta", "O", "O", "Ta", "Ta", "O", "O", "O", "O", "O", "O", "O", "O", "O", "O", "O", "O", "Ta", "Ta", "O", "O", "Ta", "Ta", "O", "O", "O", "O", "Ta", "Ta", "O", "O", "Ta", "Ta", "O", "O", "O", "O", "O", "O", "O", "O", "O", "O", "O", "O", "Ta", "Ta", "O", "O", "Ta", "Ta", "O", "O", "O", "O", "Ta", "Ta", "O", "O", "Ta", "Ta", "O", "O", "O", "O", "O", "O", "Pt", "Pt", "Pt", "Pt", "Pt", "Pt", "Pt", "Pt", "Pt", "Pt", "Pt", "Pt", "Pt", "Pt", "Pt", "Pt", "Pt", "Pt", "Pt", "Pt", "Pt", "Pt", "Pt", "Pt", "Pt", "Pt", "Pt", "Pt", "Pt", "Pt", "Pt", "Pt", "Pt", "Pt", "Pt", "Pt", "Pt", "Pt", "Pt", "Pt", "Pt", "Pt", "Pt", "Pt", "Pt", "Pt", "Pt", "Pt", "Pt", "Pt", "Pt", "Pt"], "positions_angstrom": [[-4.645, 8.37, 5.5], [2.19, 8.37, 5.5], [0.061, 6.979, 5.936], [-6.774, 6.979, 5.936], [0.587, 2.85, 6.247], [0.134, 10.175, 6.247], [-4.797, 9.995, 6.421], [2.038, 9.995, 6.421], [-2.813, 10.106, 6.409], [-2.36, 2.781, 6.409], [2.071, 6.576, 6.381], [-4.764, 6.576, 6.381], [2.413, 4.797, 5.952], [-4.421, 4.797, 5.952], [-1.481, 12.278, 7.202], [-1.029, 4.953, 7.202], [-1.327, 10.454, 7.468], [-0.874, 3.128, 7.468], [3.934, 6.97, 7.013], [-2.901, 6.97, 7.013], [5.79, 6.835, 7.433], [-1.045, 6.835, 7.433], [1.188, 6.394, 7.989], [-5.647, 6.394, 7.989], [-4.906, 9.376, 8.139], [1.929, 9.376, 8.139], [-0.65, 8.605, 8.318], [-0.198, 1.28, 8.318], [0.588, 3.772, 9.036], [0.135, 11.097, 9.036], [-2.442, 10.436, 9.109], [-1.99, 3.111, 9.109], [-1.509, 13.452, 9.492], [-1.056, 6.126, 9.492], [1.007, 5.528, 9.813], [0.554, 12.854, 9.813], [2.915, 5.445, 9.83], [-3.92, 5.445, 9.83], [1.219, 1.891, 9.84], [0.767, 9.217, 9.84], [-5.733, 7.46, 10.263], [1.102, 7.46, 10.263], [-2.856, 8.036, 10.404], [3.978, 8.036, 10.404], [4.334, 6.282, 10.813], [-2.505, 6.268, 10.81], [-4.666, 10.005, 10.855], [2.189, 10.032, 10.817], [-2.749, 9.972, 10.828], [-2.272, 2.647, 10.823], [-0.736, 9.418, 11.119], [-0.253, 2.077, 11.134], [0.696, 5.069, 11.599], [0.21, 12.32, 11.55], [-2.363, 11.722, 11.658], [-1.87, 4.388, 11.65], [5.721, 6.88, 12.304], [-1.171, 6.839, 12.352], [3.119, 6.293, 12.46], [-3.718, 6.117, 12.446], [-2.755, 9.151, 12.942], [4.086, 9.145, 12.827], [-0.771, 8.618, 13.158], [-0.271, 1.268, 13.215], [-5.647, 8.515, 13.449], [1.169, 8.547, 12.926], [-0.919, 12.308, 13.161], [-0.45, 4.977, 13.181], [-0.178, 3.196, 13.527], [-0.646, 10.539, 13.628], [-4.526, 11.038, 13.834], [2.227, 10.972, 14.037], [-4.148, 9.257, 14.28], [2.576, 9.141, 13.932], [0.925, 5.58, 14.381], [0.481, 13.101, 14.148], [2.976, 5.602, 14.152], [-3.949, 5.611, 14.178], [-2.417, 12.675, 14.337], [-1.993, 5.164, 14.415], [-0.65, 8.091, 14.869], [5.607, 8.256, 14.927], [-3.547, 7.401, 14.884], [2.865, 7.485, 14.922], [6.386, 14.989, 16.714], [1.767, 11.419, 16.765], [-0.787, 10.702, 16.903], [3.702, 14.731, 16.812], [1.067, 14.093, 16.923], [-1.498, 13.466, 16.943], [-4.06, 12.813, 16.937], [3.024, 17.419, 16.686], [0.459, 16.852, 16.748], [-2.21, 16.574, 16.656], [2.45, 8.686, 16.618], [-0.238, 19.494, 16.503], [4.381, 11.978, 16.499], [1.527, 6.757, 18.665], [3.499, 10.185, 18.617], [0.911, 9.511, 18.696], [5.337, 13.509, 18.704], [2.778, 12.93, 18.768], [0.176, 12.371, 18.792], [-2.431, 11.772, 18.794], [4.669, 16.274, 18.754], [2.038, 15.793, 18.776], [-0.594, 15.279, 18.742], [-3.185, 14.724, 18.703], [1.327, 18.554, 18.766], [-1.256, 18.156, 18.619], [6.295, 15.206, 20.699], [1.807, 11.262, 20.699], [-0.787, 10.698, 20.699], [3.701, 14.643, 20.699], [1.107, 14.079, 20.699], [-1.487, 13.516, 20.699], [-4.081, 12.952, 20.699], [3.001, 17.46, 20.699], [0.407, 16.897, 20.699], [-2.187, 16.333, 20.699], [2.507, 8.444, 20.699], [-0.293, 19.714, 20.699], [4.401, 11.825, 20.699], [1.56, 6.754, 22.662], [3.454, 10.135, 22.662], [0.86, 9.571, 22.662], [5.348, 13.516, 22.662], [2.754, 12.952, 22.662], [0.16, 12.389, 22.662], [-2.434, 11.825, 22.662], [4.648, 16.333, 22.662], [2.054, 15.77, 22.662], [-0.54, 15.206, 22.662], [-3.134, 14.643, 22.662], [1.354, 18.587, 22.662], [-1.24, 18.024, 22.662]]}, "structure_relaxed_by_DFT": {"cell_angstrom": [[6.382, 7.325, 0.0], [-7.287, 7.325, 0.0], [0.0, 0.0, 28.162]], "elements": ["O", "O", "O", "O", "O", "O", "Ta", "Ta", "O", "O", "Ta", "Ta", "O", "O", "O", "O", "Ta", "Ta", "O", "O", "Ta", "Ta", "O", "O", "O", "O", "O", "O", "O", "O", "O", "O", "O", "O", "Ta", "Ta", "O", "O", "Ta", "Ta", "O", "O", "O", "O", "Ta", "Ta", "O", "O", "Ta", "Ta", "O", "O", "O", "O", "O", "O", "O", "O", "O", "O", "O", "O", "Ta", "Ta", "O", "O", "Ta", "Ta", "O", "O", "O", "O", "Ta", "Ta", "O", "O", "Ta", "Ta", "O", "O", "O", "O", "O", "O", "Pt", "Pt", "Pt", "Pt", "Pt", "Pt", "Pt", "Pt", "Pt", "Pt", "Pt", "Pt", "Pt", "Pt", "Pt", "Pt", "Pt", "Pt", "Pt", "Pt", "Pt", "Pt", "Pt", "Pt", "Pt", "Pt", "Pt", "Pt", "Pt", "Pt", "Pt", "Pt", "Pt", "Pt", "Pt", "Pt", "Pt", "Pt", "Pt", "Pt", "Pt", "Pt", "Pt", "Pt", "Pt", "Pt", "Pt", "Pt", "Pt", "Pt", "Pt", "Pt"], "positions_angstrom": [[-4.645, 8.37, 5.5], [2.19, 8.37, 5.5], [0.061, 6.979, 5.936], [-6.774, 6.979, 5.936], [0.587, 2.85, 6.247], [0.134, 10.175, 6.247], [-4.797, 9.995, 6.421], [2.038, 9.995, 6.421], [-2.813, 10.106, 6.409], [-2.36, 2.781, 6.409], [2.071, 6.576, 6.381], [-4.764, 6.576, 6.381], [2.413, 4.797, 5.952], [-4.421, 4.797, 5.952], [-1.481, 12.278, 7.202], [-1.029, 4.953, 7.202], [-1.327, 10.454, 7.468], [-0.874, 3.128, 7.468], [3.934, 6.97, 7.013], [-2.901, 6.97, 7.013], [5.79, 6.835, 7.433], [-1.045, 6.835, 7.433], [1.188, 6.394, 7.989], [-5.647, 6.394, 7.989], [-4.906, 9.376, 8.139], [1.929, 9.376, 8.139], [-0.65, 8.605, 8.318], [-0.198, 1.28, 8.318], [0.588, 3.772, 9.036], [0.135, 11.097, 9.036], [-2.442, 10.436, 9.109], [-1.99, 3.111, 9.109], [-1.509, 13.452, 9.492], [-1.056, 6.126, 9.492], [1.007, 5.528, 9.813], [0.554, 12.854, 9.813], [2.915, 5.445, 9.83], [-3.92, 5.445, 9.83], [1.219, 1.891, 9.84], [0.767, 9.217, 9.84], [-5.733, 7.46, 10.263], [1.102, 7.46, 10.263], [-2.856, 8.036, 10.404], [3.978, 8.036, 10.404], [4.326, 6.286, 10.83], [-2.506, 6.268, 10.814], [-4.672, 10.017, 10.848], [2.184, 10.037, 10.818], [-2.754, 9.976, 10.836], [-2.273, 2.65, 10.83], [-0.734, 9.43, 11.101], [-0.251, 2.086, 11.12], [0.684, 5.074, 11.586], [0.216, 12.315, 11.544], [-2.356, 11.723, 11.647], [-1.874, 4.39, 11.636], [5.737, 6.881, 12.275], [-1.174, 6.84, 12.33], [3.128, 6.318, 12.456], [-3.725, 6.116, 12.42], [-2.753, 9.174, 12.901], [4.086, 9.162, 12.81], [-0.788, 8.617, 13.138], [-0.263, 1.265, 13.197], [-5.654, 8.514, 13.428], [1.149, 8.562, 12.911], [-0.91, 12.31, 13.158], [-0.456, 4.984, 13.19], [-0.185, 3.198, 13.521], [-0.641, 10.541, 13.63], [-4.556, 11.054, 13.753], [2.215, 10.984, 14.063], [-4.156, 9.29, 14.257], [2.565, 9.15, 13.912], [0.916, 5.613, 14.346], [0.485, 13.124, 14.129], [2.962, 5.595, 14.154], [-3.947, 5.625, 14.16], [-2.415, 12.692, 14.293], [-1.993, 5.174, 14.402], [-0.705, 8.062, 14.836], [5.594, 8.212, 14.886], [-3.547, 7.425, 14.812], [2.851, 7.498, 14.885], [6.384, 15.082, 16.693], [1.774, 11.419, 16.701], [-0.775, 10.687, 16.819], [3.709, 14.687, 16.77], [1.069, 14.057, 16.836], [-1.474, 13.394, 16.828], [-4.015, 12.744, 16.847], [3.048, 17.411, 16.602], [0.484, 16.826, 16.685], [-2.187, 16.521, 16.64], [2.46, 8.708, 16.566], [-0.208, 19.52, 16.562], [4.416, 11.898, 16.527], [1.57, 6.749, 18.589], [3.503, 10.154, 18.587], [0.906, 9.531, 18.64], [5.379, 13.481, 18.635], [2.802, 12.913, 18.694], [0.183, 12.362, 18.728], [-2.407, 11.74, 18.729], [4.681, 16.276, 18.683], [2.056, 15.763, 18.696], [-0.583, 15.236, 18.647], [-3.159, 14.668, 18.601], [1.353, 18.521, 18.702], [-1.23, 18.088, 18.602], [6.314, 15.183, 20.595], [1.826, 11.238, 20.595], [-0.768, 10.675, 20.595], [3.72, 14.619, 20.595], [1.126, 14.056, 20.595], [-1.468, 13.492, 20.595], [-4.062, 12.929, 20.595], [3.02, 17.437, 20.595], [0.426, 16.873, 20.595], [-2.168, 16.31, 20.595], [2.526, 8.421, 20.595], [-0.274, 19.691, 20.595], [4.42, 11.802, 20.595], [1.579, 6.73, 22.558], [3.473, 10.111, 22.558], [0.879, 9.548, 22.558], [5.367, 13.492, 22.558], [2.773, 12.929, 22.558], [0.179, 12.365, 22.558], [-2.415, 11.802, 22.558], [4.667, 16.31, 22.558], [2.073, 15.746, 22.558], [-0.521, 15.183, 22.558], [-3.115, 14.619, 22.558], [1.373, 18.564, 22.558], [-1.221, 18.0, 22.558]]}, "notes_on_the_results": {"warnings": ["Relaxed from where they part, the two sides would give 1.18 J/m². The work to part is less, since a side lies lower when it's relaxed as it was first made."]}, "run_times": ["search of a film's placings with PET-MAD (136 atoms): 239 s on 16 vCPUs (AMD EPYC).", "r²SCAN+rVV10 relaxation of a slab, 5 runs (52 to 136 atoms): 72 to 759 s each on 16 vCPUs (AMD EPYC, Intel Xeon).", "r²SCAN+rVV10 levels of a slab (136 atoms): 168 s on 16 vCPUs (Intel Xeon)."]}